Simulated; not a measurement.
{"material": "amorphous SiO₂/largely crystalline HfO₂ with an oxide layer of 50% In and 50% Sr", "family": "dipole layers between amorphous silica and largely crystalline hafnia", "design": {"dopant": "Sr", "codopant": "In", "share": 50}, "added_cations_1e14_per_cm2": {"In": 3.63, "Sr": 3.63}, "method": "Learned potentials made this structure. NEP89 quenched the two films, and PET-MAD relaxed them, and then, with every mass set to 25 u, melted the middle of the stack at 5000 K, held it at 3200 K for 4.5 ps, cooled it to 1400 K in 9 ps and then to 100 K, and relaxed it. r²SCAN at 500 eV (PAW, Γ point, dipole correction) then relaxed it for up to 12 steps, towards 0.12 eV/Å. Atoms tagged 0 stayed where the potentials put them, and those tagged 2 moved as one body. The undoped stacks' and crystalline oxides' values were calculated beforehand in the DFT code, with the same PAW files. A threshold shift is the vacuum step of a blank, which is the same stack with a layer of HfO₂, less this stack's.", "check_against_measurements": "This method missed its check: for six elements, differences between mean shifts were 0.32 V off, where 0.25 was allowed and predicting no change gives 0.44. That supports a large change's direction, and not its size. The other quantities are unchecked. No measured shift was compared for In. Measured with Sr alone, in other stacks: the most negative of five caps of unknown dose (Kirsch et al., Applied Physics Letters, 2008), whose shifts were 0.25 to 0.6 V in size (Sivasubramani et al., VLSI Symposium 2007).", "limits": "There is no silicon channel, gate metal or fixed charge, and the layer was put at the interface by hand. The potentials have no explicit long-range electrostatics. PET-MAD's energies favour large dipoles more than r²SCAN's do, so it probably exaggerates differences between layers. The slab's free faces can set its gap. The melt's height is fixed by an assumed volume for each oxide, which the added thickness mostly repeats.", "note": "This is one small glass. Its step scatters from glass to glass by 0.6 to 1.2 V, depending on the layer, so only the mean of many is a prediction. A state's shares are as the DFT code divides it among the atoms, and another division would give other shares.", "zero_of_the_shifts": "The blank only adds HfO₂ to HfO₂, which should shift nothing, yet its vacuum step lies 0.26 ± 0.05 V from that of the stack with no layer, for an unknown cause. So the zero of these shifts is unsure by about that much, and those from the blank were mostly more negative than the measured ones.", "threshold_shift_of_all_cells_V": {"mean": -0.814, "standard_error": 0.07, "cells": 127, "mean_from_the_stack_with_no_layer": -0.549}, "r2SCAN": {"vacuum_step_hafnia_less_silica_eV": -0.197, "slab_gap_eV": 3.417, "highest_filled_state_shares": {"O": 0.94, "Si": 0.0, "Hf": 0.03, "Sr": 0.01, "In": 0.02}, "lowest_empty_state_shares": {"O": 0.59, "Si": 0.08, "Hf": 0.04, "Sr": 0.03, "In": 0.26}, "threshold_shift_V": -1.093, "largest_force_left_eV_per_angstrom": 0.085, "dopants": {"In": {"effective_coordination_number": 4.97, "oxygen_bond_angstrom": 2.132, "share_of_its_oxygens_on_Si": 0.55, "share_of_its_oxygens_on_Hf": 0.35}, "Sr": {"effective_coordination_number": 5.39, "oxygen_bond_angstrom": 2.542, "share_of_its_oxygens_on_Si": 0.48, "share_of_its_oxygens_on_Hf": 0.52}}, "Si_O_Si_bridges": 42, "oxygens_on_one_Si": 12, "O_O_bonds": 0}, "structure_from_the_learned_potentials": {"cell_angstrom": [10.5, 10.5, 29.0], "elements": "O O O Si O Si Si Si Si O O O Si O O Si O O Si O Si O O Si O Si O Si O Si O O O O O Si O O Si O Si O O O O O O Si O O O O O O O Si O Si Si Si Si O Si O O O O O Si O O O O Hf O Hf Hf O O O O O O O O O Hf Hf O O O Hf O Hf O O O O Hf O Hf O O O Hf O Hf Hf O O O O Hf Hf Hf O Hf Hf O Hf O O O Hf Hf Hf O O O Hf O Hf O O O O O O O O Hf O O O Sr Sr O O O O O Sr O O O In Sr O O In In In", "tags": "101001111001011111000011000010001111110101010010000100011110101101010100221221221222211121211122222122112111212212211112111122121221112121111222111111111111111111", "positions_angstrom": [[2.896, 5.14, 10.265], [8.64, 5.703, 7.648], [2.478, 9.872, 9.166], [5.654, 4.928, 6.838], [6.681, 10.021, 8.947], [5.966, 0.947, 9.281], [9.666, 3.801, 11.007], [0.202, 8.642, 11.741], [1.604, 4.791, 9.338], [6.353, 4.644, 8.284], [8.553, 8.902, 7.529], [9.777, 4.346, 12.537], [1.719, 0.686, 8.628], [1.117, 8.828, 16.849], [7.199, 6.135, 11.791], [10.082, 0.768, 10.556], [6.745, 1.992, 10.333], [4.32, 9.443, 12.542], [2.967, 1.622, 6.059], [2.766, 3.223, 5.748], [8.082, 9.222, 9.027], [2.188, 3.916, 8.117], [7.894, 7.975, 10.026], [6.578, 2.361, 11.948], [8.873, 7.211, 5.5], [7.969, 4.474, 8.494], [9.904, 9.843, 5.488], [2.728, 4.519, 6.702], [5.514, 1.262, 12.524], [0.227, 0.651, 6.029], [0.451, 7.987, 6.87], [4.494, 1.259, 5.566], [4.565, 6.096, 12.073], [9.118, 10.366, 9.625], [8.51, 4.419, 10.024], [2.309, 8.336, 9.503], [9.479, 2.17, 11.092], [3.218, 7.687, 10.661], [8.563, 2.838, 6.106], [2.931, 1.022, 12.108], [8.208, 5.837, 6.077], [5.896, 3.854, 12.159], [2.876, 1.287, 7.654], [3.771, 8.377, 15.121], [8.455, 3.114, 7.72], [5.592, 3.574, 5.972], [10.355, 10.246, 11.811], [9.53, 8.482, 6.316], [0.432, 0.506, 7.645], [6.58, 5.996, 6.029], [1.726, 0.815, 5.367], [0.82, 8.281, 10.268], [4.114, 5.325, 6.963], [0.811, 6.047, 8.656], [7.326, 1.817, 5.691], [7.83, 7.624, 11.629], [4.672, 0.514, 10.164], [4.324, 0.354, 11.77], [3.081, 6.273, 11.442], [1.43, 6.865, 7.404], [1.631, 7.307, 16.844], [1.761, 5.754, 6.253], [5.978, 5.419, 12.595], [0.603, 4.01, 10.296], [8.563, 4.352, 5.421], [9.448, 7.584, 12.017], [5.712, 1.647, 7.805], [0.985, 1.299, 9.916], [5.797, 2.002, 6.234], [7.072, 8.647, 12.595], [2.737, 7.598, 8.034], [9.898, 2.016, 5.725], [8.261, 3.108, 21.819], [9.735, 10.107, 23.204], [5.694, 3.331, 17.726], [9.737, 3.107, 23.204], [1.898, 8.357, 22.101], [7.297, 8.294, 20.014], [0.531, 4.855, 23.572], [3.011, 6.607, 21.816], [4.588, 1.596, 19.45], [5.732, 6.609, 21.622], [8.59, 1.358, 23.632], [3.339, 4.857, 23.63], [8.259, 6.61, 21.82], [5.836, 9.89, 18.532], [5.239, 3.623, 19.627], [1.265, 10.153, 18.473], [0.53, 8.358, 23.575], [0.886, 6.452, 18.08], [5.731, 10.107, 21.623], [4.214, 10.049, 19.838], [4.357, 5.401, 19.259], [2.688, 6.686, 19.433], [0.484, 3.106, 21.616], [5.779, 1.357, 23.579], [3.013, 3.107, 21.816], [8.59, 8.359, 23.633], [4.485, 3.106, 23.206], [3.328, 9.983, 18.032], [7.148, 1.358, 22.108], [3.338, 1.358, 23.629], [1.963, 5.886, 12.528], [1.91, 8.569, 19.871], [7.15, 4.858, 22.106], [8.294, 5.82, 17.614], [6.078, 6.76, 19.464], [7.934, 10.091, 19.142], [0.482, 10.106, 21.617], [3.476, 3.603, 14.862], [0.482, 6.608, 21.617], [8.591, 4.86, 23.632], [7.772, 7.42, 16.445], [7.146, 8.359, 22.109], [1.9, 4.856, 22.101], [9.834, 0.29, 18.7], [9.559, 1.728, 17.085], [1.304, 3.116, 19.246], [10.149, 3.585, 15.812], [4.482, 10.107, 23.207], [4.418, 7.977, 19.795], [3.17, 7.214, 17.449], [1.887, 4.874, 20.036], [10.021, 5.241, 17.01], [1.899, 1.358, 22.1], [9.735, 6.608, 23.204], [5.891, 7.162, 17.454], [5.779, 4.857, 23.576], [6.788, 4.881, 19.983], [4.482, 6.606, 23.206], [5.734, 3.106, 21.622], [4.722, 8.873, 16.759], [9.336, 6.496, 15.33], [1.067, 1.23, 17.094], [3.337, 8.357, 23.628], [1.402, 6.253, 15.628], [0.53, 1.358, 23.572], [7.206, 1.235, 20.011], [9.169, 1.144, 15.25], [10.071, 3.457, 18.32], [5.725, 1.316, 17.69], [3.01, 10.108, 21.817], [8.259, 10.108, 21.82], [5.778, 8.357, 23.582], [2.24, 10.207, 14.075], [2.774, 3.31, 12.626], [8.392, 8.824, 17.518], [7.662, 1.059, 17.435], [1.868, 1.217, 19.861], [5.064, 0.374, 16.096], [1.036, 8.365, 13.086], [4.444, 5.083, 16.352], [1.17, 2.073, 13.99], [2.421, 3.615, 17.725], [7.773, 2.21, 13.003], [9.681, 2.62, 13.858], [7.07, 0.264, 14.446], [6.442, 8.602, 15.412], [5.951, 5.931, 14.135], [0.345, 6.477, 13.793], [1.885, 2.838, 15.834], [5.297, 8.02, 13.677]]}, "structure_after_r2SCAN": {"cell_angstrom": [10.5, 10.5, 29.0], "elements": "O O O Si O Si Si Si Si O O O Si O O Si O O Si O Si O O Si O Si O Si O Si O O O O O Si O O Si O Si O O O O O O Si O O O O O O O Si O Si Si Si Si O Si O O O O O Si O O O O Hf O Hf Hf O O O O O O O O O Hf Hf O O O Hf O Hf O O O O Hf O Hf O O O Hf O Hf Hf O O O O Hf Hf Hf O Hf Hf O Hf O O O Hf Hf Hf O O O Hf O Hf O O O O O O O O Hf O O O Sr Sr O O O O O Sr O O O In Sr O O In In In", "tags": "101001111001011111000011000010001111110101010010000100011110101101010100221221221222211121211122222122112111212212211112111122121221112121111222111111111111111111", "positions_angstrom": [[2.98, 5.135, 10.171], [8.64, 5.703, 7.648], [2.486, 9.873, 9.142], [5.654, 4.928, 6.838], [6.681, 10.021, 8.947], [5.958, 0.942, 9.256], [9.702, 3.803, 10.966], [0.202, 8.584, 11.687], [1.631, 4.804, 9.327], [6.353, 4.644, 8.284], [8.553, 8.902, 7.529], [9.766, 4.419, 12.457], [1.719, 0.686, 8.628], [1.104, 8.643, 16.453], [7.204, 6.068, 11.654], [10.09, 0.741, 10.576], [6.761, 1.961, 10.292], [4.434, 9.372, 12.257], [2.967, 1.622, 6.059], [2.766, 3.223, 5.748], [8.082, 9.222, 9.027], [2.188, 3.916, 8.117], [7.9, 7.915, 9.925], [6.482, 2.363, 11.875], [8.873, 7.211, 5.5], [7.969, 4.474, 8.494], [9.904, 9.843, 5.488], [2.728, 4.519, 6.702], [5.378, 1.308, 12.425], [0.227, 0.651, 6.029], [0.451, 7.987, 6.87], [4.494, 1.259, 5.566], [4.604, 6.155, 12.028], [9.102, 10.371, 9.638], [8.538, 4.388, 9.997], [2.301, 8.343, 9.483], [9.525, 2.165, 11.143], [3.185, 7.673, 10.635], [8.563, 2.838, 6.106], [2.817, 0.846, 12.017], [8.208, 5.837, 6.077], [5.794, 3.856, 11.967], [2.876, 1.287, 7.654], [3.679, 8.233, 14.79], [8.455, 3.114, 7.72], [5.592, 3.574, 5.972], [10.341, 10.188, 11.804], [9.53, 8.482, 6.316], [0.432, 0.506, 7.645], [6.58, 5.996, 6.029], [1.726, 0.815, 5.367], [0.796, 8.298, 10.187], [4.114, 5.325, 6.963], [0.811, 6.047, 8.656], [7.326, 1.817, 5.691], [7.848, 7.55, 11.516], [4.608, 0.594, 10.064], [4.26, 0.322, 11.658], [3.109, 6.244, 11.378], [1.43, 6.865, 7.404], [1.557, 7.099, 16.499], [1.761, 5.754, 6.253], [6.001, 5.372, 12.494], [0.648, 3.986, 10.273], [8.563, 4.352, 5.421], [9.457, 7.498, 11.885], [5.712, 1.647, 7.805], [0.974, 1.289, 9.912], [5.797, 2.002, 6.234], [7.114, 8.584, 12.469], [2.737, 7.598, 8.034], [9.898, 2.016, 5.725], [8.307, 2.931, 21.374], [9.781, 9.93, 22.758], [5.7, 3.167, 17.316], [9.782, 2.93, 22.758], [1.943, 8.18, 21.655], [7.328, 8.113, 19.567], [0.577, 4.678, 23.126], [3.056, 6.43, 21.37], [4.579, 1.415, 19.042], [5.778, 6.432, 21.177], [8.636, 1.181, 23.187], [3.384, 4.68, 23.185], [8.305, 6.433, 21.374], [5.832, 9.728, 18.086], [5.25, 3.433, 19.212], [1.254, 9.982, 18.102], [0.576, 8.181, 23.129], [0.815, 6.31, 17.769], [5.776, 9.93, 21.177], [4.23, 9.852, 19.438], [4.402, 5.225, 18.836], [2.741, 6.506, 19.038], [0.53, 2.929, 21.17], [5.825, 1.18, 23.134], [3.059, 2.93, 21.37], [8.636, 8.182, 23.187], [4.53, 2.929, 22.76], [3.305, 9.827, 17.646], [7.194, 1.182, 21.662], [3.383, 1.181, 23.184], [1.989, 5.769, 12.4], [1.976, 8.414, 19.459], [7.195, 4.681, 21.66], [8.179, 5.784, 17.417], [6.183, 6.533, 19.006], [7.913, 9.895, 18.678], [0.527, 9.929, 21.171], [3.574, 3.427, 14.547], [0.528, 6.431, 21.172], [8.637, 4.683, 23.186], [7.682, 7.247, 16.031], [7.192, 8.182, 21.664], [1.946, 4.679, 21.655], [9.817, 0.105, 18.271], [9.558, 1.551, 16.699], [1.302, 2.948, 18.889], [9.867, 3.44, 15.575], [4.527, 9.93, 22.761], [4.48, 7.8, 19.312], [3.115, 7.008, 17.055], [1.936, 4.7, 19.618], [9.88, 5.098, 16.784], [1.944, 1.181, 21.654], [9.781, 6.431, 22.758], [5.824, 6.973, 17.038], [5.825, 4.68, 23.131], [6.824, 4.658, 19.559], [4.528, 6.429, 22.761], [5.78, 2.93, 21.176], [4.644, 8.693, 16.437], [9.232, 6.291, 15.056], [1.098, 1.068, 16.698], [3.383, 8.18, 23.183], [1.283, 5.982, 15.35], [0.576, 1.181, 23.126], [7.222, 1.062, 19.534], [9.338, 0.862, 14.871], [10.07, 3.307, 18.017], [5.692, 1.154, 17.272], [3.055, 9.931, 21.371], [8.305, 9.931, 21.374], [5.824, 8.18, 23.136], [2.079, 10.13, 14.072], [2.842, 3.187, 12.356], [8.353, 8.69, 17.028], [7.628, 0.913, 16.904], [1.864, 1.039, 19.446], [4.954, 0.235, 15.714], [1.026, 8.225, 13.001], [4.477, 4.941, 16.036], [1.135, 2.167, 13.714], [2.445, 3.484, 17.383], [7.658, 2.274, 12.945], [9.626, 2.544, 13.651], [7.111, 0.14, 14.262], [6.358, 8.517, 15.12], [6.052, 5.822, 14.035], [0.247, 6.25, 13.531], [1.943, 2.757, 15.529], [5.246, 7.947, 13.425]]}, "run_times": ["melt and quench of 2 cells with the learned potential PET-MAD, 64 runs (162 atoms): 3,182 to 5,678 s each on 4 vCPUs (AMD EPYC, Intel Xeon).", "r²SCAN relaxation, 128 runs (162 atoms): 132 to 921 s each on 16 vCPUs (AMD EPYC, Intel Xeon).", "HSE06 single point, 4 runs (162 atoms): 503 to 770 s each on 16 vCPUs (AMD EPYC)."]}